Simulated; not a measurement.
{"formula": "BaSrNi4Si2", "space_group": "P-6m2", "property": "relaxed structure and formation energy", "method": {"name": "r²SCAN", "program": "dft", "known_error": "On alloys and other crystals with few anions or none in our tests, it missed measured formation enthalpies by 0.05 eV per atom and volumes by 1.5% on average. Its competing phases and elements may have used any of our builds. Put on one zero, their energies agreed within 0.13 meV per atom in nine of ten, but about one magnetic run in fifty ended in another state."}, "notes": ["A learned potential took the relaxation's first steps, and DFT finished it. No distortion of lower symmetry was looked for, except any that an order of spins or orbitals brings, so the crystal may be unstable against one.", "The hull is built from a list of measured and predicted phases of these elements, in the same method. Most of those were relaxed by a learned potential and then loosely by DFT, which in a few left the potential's cell as it was.", "In our tests the cohesive energies of 22 transition metals missed by 0.4 eV per atom on average, and a compound carries its elements' errors in proportion.", "The states at the Fermi level are averaged over about 0.1 eV.", "A label such as Ni1 counts that element's sites, in the structure's order.", "Our list of phases has no other structure of this formula, so none was compared."], "values": {"formation_energy_eV_per_atom": -0.464, "energy_above_hull_meV_per_atom": 23, "cohesive_energy_eV_per_atom": 4.44, "band_gap_eV": 0.0, "states_at_fermi_level_per_eV_per_atom": 0.62, "unenhanced_sommerfeld_coefficient_mJ_per_K2_per_mol_of_atoms": 1.45, "density_g_per_cm3": 5.64, "volume_Å3_per_atom": 19.0, "magnetic_order": "none", "dimensions_of_bonding": 3, "is_polar": false, "nearest_neighbours_Å": {"Ni–Si": 2.34, "Sr–Ni": 2.97, "Ba–Ni": 3.13}, "neighbours": {"Ba": "8 Ni (2 at 3.13 and 6 at 3.38 Å), 6 Si at 3.65 Å and 6 Ba at 4.02 Å", "Sr": "8 Ni (2 at 2.97 and 6 at 3.26 Å) and 6 Si at 3.50 Å", "Ni1": "3 Si at 2.34 Å, 3 Ni at 2.42 Å, 1 Ba at 3.13 Å and 3 Sr at 3.26 Å", "Ni2": "3 Si at 2.35 Å, 3 Ni at 2.42 Å, 1 Sr at 2.97 Å and 3 Ba at 3.38 Å", "Si": "6 Ni (3 at 2.34 and 3 at 2.35 Å), 3 Sr at 3.50 Å and 3 Ba at 3.65 Å"}, "lowest_mixture_of_other_formulas": [{"formula": "BaNi2Si", "space_group": "Pmmn", "share_of_atoms": 0.5, "formation_energy_eV_per_atom": -0.467, "structure_is_from": "OQMD"}, {"formula": "SrNi2Si", "space_group": "Pmmn", "share_of_atoms": 0.5, "formation_energy_eV_per_atom": -0.507, "structure_is_from": "OQMD"}], "energy_above_that_mixture_meV_per_atom": 23}, "structure": {"cell": {"a": 4.022, "c": 10.852}, "sites": [["Ba", "1a", 0, 0, 0], ["Sr", "1d", "1/3", "2/3", 0.5], ["Ni", "2g", 0, 0, 0.2888], ["Ni", "2h", "1/3", "2/3", 0.2263], ["Si", "2i", "2/3", "1/3", 0.2589]], "relaxed_in": "r²SCAN", "before_relaxation": {"source": "a calculated one from the Open Quantum Materials Database", "space_group": "P-6m2", "cell": {"a": 4.04, "c": 10.767}, "sites": [["Ba", "1a", 0, 0, 0], ["Sr", "1d", "1/3", "2/3", 0.5], ["Ni", "2g", 0, 0, 0.2913], ["Ni", "2h", "1/3", "2/3", 0.223], ["Si", "2i", "2/3", "1/3", 0.2581]]}}, "notes_on_the_results": {"notes": ["The formation energy is relative to bcc Ba, fcc Sr (ferromagnetic in r²SCAN, unlike the real metal; the moments lower that metal by about 8 meV per Sr atom), ferromagnetic fcc Ni and diamond Si.", "No lower state came from starting with parallel or opposed spins."]}, "run_times": {"relaxation_and_ground_state": ["The learned potential PET-OMat, first guess at the structure, which DFT may not use (8 atoms): 9 s on 4 vCPUs (AMD EPYC).", "r²SCAN single point, 11 runs: from 13 s (8 atoms, 324 k-points, light settings) to 38 s (16 atoms, 162 k-points, spin-polarised, light settings) on 4 vCPUs (AMD EPYC), summing to 4.2 min.", "r²SCAN single point (16 atoms, 200 k-points, spin-polarised, light settings): 22 s on 16 vCPUs (AMD EPYC).", "r²SCAN relaxation (8 atoms, 324 k-points, 5 steps): 25 s on 4 vCPUs (AMD EPYC).", "r²SCAN relaxation (8 atoms, 720 k-points, 5 steps): 13 s on 16 vCPUs (AMD EPYC).", "r²SCAN single point with band energies (8 atoms, 400 k-points, bands at 128 k-points): 32 s on 4 vCPUs (AMD EPYC).", "Together these used 30 vCPU-minutes."]}}